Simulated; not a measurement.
{"formula": "SrRuO3", "space_group": "P6_3mc", "property": "spontaneous polarisation and its reversal", "method": {"name": "r²SCAN, with a search for a non-polar structure from which the Berry phase could be followed, at 0 K", "program": "The DFT code, with our own scripts for that search", "known_error": "The error of these figures isn't known, since our tests against measurement counted no such run."}, "notes": ["Of five far references that were found, DFT was given only the one that a learned potential, PET-OMat, chose after relaxing each itself. No value here is the potential's.", "The remaining notes are on the crystal's structure and ground state.", "r²SCAN can choose the wrong magnetic order, or give one to a crystal that really has none."], "caution": "Some of these results are doubtful; see the notes after them.", "values": {"spontaneous_polarisation_μC_per_cm2": null, "switching_barrier_upper_bound_meV_per_atom": null, "polar_well_depth_upper_bound_meV_per_atom": null, "ideal_switching_field_upper_bound_MV_per_cm": null}, "structure": {"cell": {"a": 5.564, "c": 5.112}, "sites": [["Sr", "2b", "1/3", "2/3", 0], ["Ru", "2a", 0, 0, 0.1319], ["O", "6c", 0.1584, 0.8416, 0.3783]], "relaxed_in": "r²SCAN", "starting_structure": "a calculated one from the Alexandria database"}, "ground_state": {"method": "r²SCAN", "program": "dft", "energy_above_hull_meV_per_atom": 95, "magnetic_order": "antiferromagnetic"}, "notes_on_the_results": {"notes": ["No firm polarisation or barrier is given. The reference is a non-polar structure halfway to the reversed crystal, but it came out with no gap, or one under 0.15 eV, which in a magnet may be a failing of the calculation. Followed across the little gap that is left, its path gives a polarisation of 40.6 μC/cm² along +c and a barrier of 17.7 meV per atom, which are too unsure to be given as values. Each atom is taken straight to a nearby place of its kind in the reversed copy, so routes on which a group turns far, and most on which layers slide, aren't tried.", "Relaxed with its symmetry held, the reference has space group P-6m2, and came out 17.7 meV per atom above the crystal.", "With its own axes and origin, it has a = 5.507 Å and c = 5.051 Å, with Sr at 1a (0, 0, 0), Sr at 1d (1/3, 2/3, 0.5), Ru at 2i (2/3, 1/3, 0.237), O at 3j (0.5, 0.5, 0) and O at 3k (0.8223, 0.1777, 0.5).", "The calculations for this reference didn't settle, so no depth is given for the polar well.", "The search went on to far references, which take a large shear, or a shift of over 1.2 Å for some atom or 0.56 Å as a root mean square. Their paths' values are printed only for comparison, since a real crystal may well not switch by so long a route.", "A far one, in space group P321, lies 41.4 meV per atom below the crystal. Its unrelaxed path's barrier is 0.0 meV per atom from the crystal's side and 41.4 from that lower structure's, and it carries 19.2 μC/cm².", "A far reference lies below the crystal, so the crystal is at best metastable.", "The remaining notes are on the crystal's structure and ground state.", "The crystal lies 95 meV per atom above another structure of this formula, one from the Materials Project in space group Pnma.", "The pattern of the opposed spins is in doubt, since the order that was lowest in rougher runs seems to lack a change of structure by which the ground state gained.", "In its magnetic order, a distortion shifts atoms by up to 0.07 Å, which is averaged out in the structure that is given.", "Without a U, the gap in r²SCAN of a compound with moments on an open d shell can be several times too narrow.", "The ground state leaves out spin–orbit coupling, which is strong on Ru, and can change or remove the moments, and with them the order and any gap."]}, "run_times": {"this_property": ["r²SCAN relaxation, 2 runs (20 atoms, 81 k-points, spin-polarised): 15 s (8 steps) and 20 s (12 steps) on 16 vCPUs (AMD EPYC).", "r²SCAN single point, 2 runs (20 atoms, 196 k-points, spin-polarised): 18 to 19 s each on 16 vCPUs (AMD EPYC).", "r²SCAN single point with band energies, 5 runs (20 atoms, 196 k-points, spin-polarised): from 16 s (bands at 8 k-points) to 40 s (bands at 70 k-points) on 16 vCPUs (AMD EPYC), summing to 2.3 min.", "r²SCAN single point with Berry-phase polarisation, 7 runs (20 atoms, 75 k-points, spin-polarised): 90 s to 2.3 min each on 4 vCPUs (AMD EPYC), summing to 13 min.", "r²SCAN single point with Berry-phase polarisation, 9 runs (20 atoms, 75 k-points, spin-polarised): 43 to 86 s each on 16 vCPUs (AMD EPYC), summing to 8.7 min.", "The learned potential PET-OMat, screening of polarisation-switching paths (20 atoms, 5 paths): 39 s on 4 vCPUs (AMD EPYC).", "Together these used 4.2 vCPU-hours."]}}